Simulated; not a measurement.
{"formula": "Sr2La4Bi3N2", "space_group": "I4/mmm", "property": "electric field gradients and quadrupole couplings", "method": {"name": "r²SCAN+rVV10", "program": "dft", "known_error": "In our tests on 74 crystals, 83 quadrupole couplings of various elements lay typically 10% from the measured ones, and within 25% four times in five, though small ones can be far off."}, "notes": ["The gradients are for atoms at rest. Vzz is the tensor's principal value of largest size. A coupling is the size of eQVzz/h, for the isotope's tabulated quadrupole moment Q (Stone, IAEA, INDC(NDS)-0833, 2021, and for Bi arXiv:2503.19488). A site's number counts its element's sites in the structure's order. The gradients are calculated with harder PAW data than usual, which can change the gradients at elements other than Bi by about a tenth.", "Spin–orbit coupling is left out, which can move the gradients at and beside Bi. In our tests it moved some heavy elements' by next to nothing, and Bi's in Bi₂Se₃ by over half."], "caution": "Some of these results are doubtful; see the notes after them.", "structure": {"cell": {"a": 4.982, "c": 26.903}, "sites": [["Sr", "4e", 0, 0, 0.3043], ["La", "8g", 0, 0.5, 0.0856], ["Bi", "2a", 0, 0, 0], ["Bi", "4e", 0, 0, 0.1761], ["N", "4e", 0, 0, 0.4003]], "relaxed_in": "r²SCAN+rVV10", "starting_structure": "a calculated one from the Alexandria database"}, "values": {"sites": {"Sr": {"Vzz_1e21_V_per_m2": -7.35, "asymmetry": 0.0, "isotope": "87Sr", "quadrupole_coupling_size_MHz": 54.2, "highest_NQR_line_MHz": 9.03}, "La": {"Vzz_1e21_V_per_m2": -26.5, "asymmetry": 0.37, "isotope": "139La", "quadrupole_coupling_size_MHz": 132, "highest_NQR_line_MHz": 27.8}, "Bi1": {"Vzz_1e21_V_per_m2": 12.4, "asymmetry": 0.0, "Vzz_axis": "along c", "isotope": "209Bi", "quadrupole_coupling_size_MHz": 127, "highest_NQR_line_MHz": 21.1}, "Bi2": {"Vzz_1e21_V_per_m2": 3.35, "asymmetry": 0.0, "Vzz_axis": "along c (towards a neighbouring Sr)", "isotope": "209Bi", "quadrupole_coupling_size_MHz": 34.2, "highest_NQR_line_MHz": 5.7}, "N": {"Vzz_1e21_V_per_m2": 1.96, "asymmetry": 0.0, "isotope": "14N", "quadrupole_coupling_size_MHz": 0.97, "highest_NQR_line_MHz": 0.728}}}, "ground_state": {"method": "r²SCAN+rVV10", "program": "dft", "energy_above_hull_meV_per_atom": 71, "magnetic_order": "none"}, "notes_on_the_results": {"notes": ["By Löwdin's projections, Bi1's p orbital along the axis of Vzz holds 1.21 electrons, and the two across it 1.34 each on average; Bi2's p orbital along the axis of Vzz holds 1.29 electrons, and the two across it 1.32 each on average. These counts move charge from anions to cations, so they compare only between sites with like neighbours, and to about 0.03 electron. In our tests an imbalance of under 0.2 electron followed the gradient poorly.", "At Sr, La and N, a coarser mesh of k-points may change the gradient by up to a quarter, or by 0.04 × 10²¹ V/m² where it is small."]}, "run_times": {"this_property": ["r²SCAN+rVV10 single point with electric field gradients (11 atoms, 675 k-points, 800 eV cutoff): 48 s on 16 vCPUs (Intel Xeon).", "r²SCAN+rVV10 single point with electric field gradients (11 atoms, 256 k-points, 800 eV cutoff): 2.0 min on 4 vCPUs (Intel Xeon).", "r²SCAN+rVV10 single point (11 atoms, 256 k-points): 66 s on 4 vCPUs (Intel Xeon).", "Together these used 25 vCPU-minutes."]}}